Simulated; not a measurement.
{"formula": "V2Fe5SiB2", "space_group": "P4/mbm", "property": "plasma frequency and Fermi velocity", "method": {"name": "r²SCAN", "program": "The DFT code and BoltzTraP2 26.3.1", "known_error": "In our tests on 28 metals, its plasma frequencies missed the measured ones by 13% in the median and were mostly too high, most of all in the magnets Fe and FeSn, at 1.7 and 2.6 times the measured."}, "notes": ["BoltzTraP2 interpolated the bands from 475 irreducible k-points. The sums over the Fermi surface are at 300 K, without spin–orbit coupling. The plasma frequency is Drude's, unscreened. All electrons are taken to have one mean free path λ, which isn't calculated. Correlations that make electrons heavier are left out.", "These are the figures of the magnetic order that is given, and can change much with that order.", "The remaining notes are on the crystal's structure and ground state.", "r²SCAN puts the magnetic metals Cr, Fe and Co too low in energy beside many of their compounds, so one that has been made can seem unstable, most of all where that element is among its competing phases."], "caution": "The crystal's structure or ground state is in some doubt; see the notes after the results.", "structure": {"cell": {"a": 8.4, "c": 2.743}, "sites": [["V", "4g", 0.1755, 0.6755, 0], ["Fe", "2c", 0, 0.5, 0.5], ["Fe", "8j", 0.0693, 0.2126, 0.5], ["Si", "2a", 0, 0, 0], ["B", "4g", 0.376, 0.876, 0]], "relaxed_in": "r²SCAN", "starting_structure": "a calculated one from the Alexandria database"}, "values": {"plasma_frequency_eV": 2.16, "rms_fermi_velocity_1e5_m_per_s": 2.54, "resistivity_times_mean_free_path_1e-16_ohm_m2": 28.5, "lowest_plasma_frequency_eV": 1.24, "highest_plasma_frequency_eV": 3.31, "resistivity_times_mean_free_path_along_best_axis_1e-16_ohm_m2": 13.2, "resistivity_times_mean_free_path_along_worst_axis_1e-16_ohm_m2": 67.3}, "ground_state": {"method": "r²SCAN", "program": "dft", "energy_above_hull_meV_per_atom": 184, "magnetic_order": "antiferromagnetic", "kind_of_order_is_decided_in_this_method": false}, "notes_on_the_results": {"notes": ["The plasma frequency is 1.24 eV in the ab plane and 3.31 along c, with a root mean square of 2.16. On their own k-mesh, these sums have 0.27 states per eV and atom at the Fermi level.", "The resistivity times λ is 67.3 × 10⁻¹⁶ Ω m² in the ab plane and 13.2 along c, with a harmonic mean of 28.5.", "The remaining notes are on the crystal's structure and ground state.", "The magnetic order is undecided, since the lowest states are too close to rank with confidence. DFT often gives a metal weak moments that the real one lacks, so this one's may not be real."]}, "run_times": {"this_property": ["r²SCAN single point with band energies, 6 runs (20 atoms, 450 k-points, spin-polarised): from 63 s (bands at 78 k-points) to 2.2 min (bands at 320 k-points) on 16 vCPUs (AMD EPYC), summing to 9.3 min.", "BoltzTraP2, band interpolation and Boltzmann transport, 3 runs (20 atoms, 20 bands): from 7 s (78 irreducible k-points) to 9 s (475 irreducible k-points) on 4 vCPUs (AMD EPYC), summing to 23 s.", "Together these used 2.5 vCPU-hours."]}}